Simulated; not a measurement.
{"formula": "Cs2TlBr3", "space_group": "C2/m", "property": "relaxed structure and formation energy", "method": {"name": "r²SCAN+rVV10", "program": "our DFT code"}, "notes": ["A learned potential took the relaxation's first steps, and DFT finished it. No distortion of lower symmetry was looked for, except any that an order of spins or orbitals brings, so the crystal may be unstable against one.", "The values with spin–orbit coupling rest on a further run, with no atom moved. All the others leave it out. In our tests on six compounds, our DFT code and VASP differed by 0.01 eV per atom on average in the coupling's effect on the formation energy.", "The hull is built from a list of measured and predicted phases of these elements, in the same method. Most of those were relaxed by a learned potential and then loosely by DFT, which in a few left the potential's cell as it was.", "Without spin–orbit coupling, which lowers free atoms of Tl, Pb, Bi and Po, the cohesive energy is too high.", "A label such as Cs1 counts that element's sites, in the structure's order.", "The formation energy is relative to bcc Cs, hcp Tl and solid Br₂.", "Our list of phases has no other structure of this formula, so none was compared.", "Without spin–orbit coupling, the gap in r²SCAN+rVV10 of a halide of Tl or Pb is typically about 10% too narrow.", "With spin–orbit coupling a gap in r²SCAN+rVV10 is usually too narrow, so it needn't be nearer the real one than the gap without."], "values": {"formation_energy_eV_per_atom": -1.642, "energy_above_hull_meV_per_atom": 49, "cohesive_energy_eV_per_atom": 3.03, "band_gap_eV": 4.03, "gap_is_direct": false, "least_direct_gap_eV": 4.05, "density_g_per_cm3": 4.57, "volume_Å3_per_atom": 42.96, "magnetic_order": "none", "formation_energy_with_spin_orbit_eV_per_atom": -1.612, "band_gap_with_spin_orbit_eV": 3.77, "least_direct_gap_with_spin_orbit_eV": 3.79, "dimensions_of_bonding": 3, "is_polar": false, "nearest_neighbours_Å": {"Tl–Br": 3.37, "Cs–Br": 3.5}, "neighbours": {"Cs1": "6 Br (2 at 3.50 and 4 at 3.62 Å) [CsBr₆ octahedron, angles 86 to 94°]", "Cs2": "6 Br (2 at 3.52 and 4 at 3.54 Å) [CsBr₆ octahedron, angles 86 to 94°]", "Cs3": "6 Br (2 at 3.52, 2 at 3.61 and 2 at 3.63 Å) [CsBr₆ octahedron, angles 85 to 96°]", "Tl": "6 Br (4 at 3.37 and 2 at 3.38 Å) [TlBr₆ octahedron, angles 84 to 92°]", "Br1": "2 Tl at 3.37 Å and 4 Cs (1 at 3.50, 1 at 3.52 and 2 at 3.61 Å)", "Br2": "2 Tl at 3.37 and 3.38 Å and 4 Cs at 3.52 to 3.63 Å"}, "lowest_mixture_of_other_formulas": [{"formula": "CsBr", "space_group": "Pm-3m", "share_of_atoms": 0.667, "formation_energy_eV_per_atom": -2.06, "structure_is_from": "the Materials Project"}, {"formula": "TlBr", "space_group": "Pm-3m", "share_of_atoms": 0.333, "formation_energy_eV_per_atom": -0.954, "structure_is_from": "the Materials Project"}], "energy_above_that_mixture_meV_per_atom": 49}, "structure": {"cell": {"a": 8.583, "b": 14.857, "c": 8.58, "beta": 109.53}, "sites": [["Cs", "2a", 0, 0, 0], ["Cs", "2d", 0, 0.5, 0.5], ["Cs", "4g", 0, 0.3382, 0], ["Tl", "4h", 0, 0.1682, 0.5], ["Br", "4i", 0.2273, 0, 0.7292], ["Br", "8j", 0.247, 0.1742, 0.2646]], "relaxed_in": "r²SCAN+rVV10", "before_relaxation": {"source": "a calculated one from the Alexandria database", "space_group": "C2/m", "cell": {"a": 8.79, "b": 15.226, "c": 8.766, "beta": 109.61}, "sites": [["Cs", "2a", 0, 0, 0], ["Cs", "2d", 0, 0.5, 0.5], ["Cs", "4g", 0, 0.3353, 0], ["Tl", "4h", 0, 0.1675, 0.5], ["Br", "4i", 0.231, 0, 0.734], ["Br", "8j", 0.2481, 0.1736, 0.2652]]}}, "notes_on_the_results": {"notes": ["Through its 6 Br, Tl shares edges with 3 Tl. That count leaves out Cs.", "The relaxed crystal is itself among the listed phases, one from Alexandria.", "No moments survive from a start with parallel spins.", "The band gap is indirect, from a point near k = (0.13, 0, −0.18) to the zone-boundary point k = (0, 0, 0.5). At their nearest, the two edges' k-points lie 0.29 Å⁻¹ apart. The least direct gap lies at the zone-boundary point k = (0, 0, 0.5). Here k is in the reciprocal axes of the conventional cell."], "on_the_method": {"known_error": "On compounds with a large volume per atom in our tests, it missed measured formation enthalpies by 0.06 eV per atom and volumes by 1.7% on average. Its competing phases and elements may have used any of our builds. Put on one zero, their energies agreed within 0.13 meV per atom in nine of ten, but about one magnetic run in fifty ended in another state."}}, "run_times": {"relaxation_and_ground_state": ["The learned potential PET-MAD, first guess at the structure, which DFT may not use (12 atoms): 11 s on 4 vCPUs (AMD EPYC).", "Our DFT code, r²SCAN+rVV10 single point (12 atoms, 3×3×3 k-mesh, spin-polarised): 6 s on 16 vCPUs (Intel Xeon).", "Our DFT code, r²SCAN+rVV10 single point (12 atoms, 16 k-points): 7 s on 4 vCPUs (Intel Xeon).", "Our DFT code, r²SCAN+rVV10 relaxation, 2 runs (12 atoms): 7 s (84 k-points, 2 steps) and 10 s (3×3×3 k-mesh, 6 steps) on 16 vCPUs.", "Our DFT code, r²SCAN+rVV10 single point with band energies, 2 runs (12 atoms, 3×3×3 k-mesh): 5 s (bands at 33 k-points) and 22 s (bands at 51 k-points) on 16 vCPUs.", "Our DFT code, r²SCAN+rVV10+SOC single point with band energies, 2 runs (12 atoms, 16 k-points): 18 s (with a search for the band edges over many further k-points) and 23 s (bands at 11 k-points) on 16 vCPUs (Intel Xeon).", "Together these used 25 vCPU-minutes."]}}